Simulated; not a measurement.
{"formula": "MnPaSe3", "space_group": "Cmcm", "property": "orbital make-up of the electronic states", "method": {"name": "r²SCAN, with Löwdin's projections of the states", "program": "our DFT code", "known_error": "In our tests on 61 crystals, our DFT code and VASP agreed within 0.05 eV on a centre and 1 point on a share nine times in ten, but another choice of orbitals often changes a share by 10 to 60% of itself, and typically moves a centre by 0.1 eV, or by 0.3 for an early metal's d and 0.7 for a metal's p."}, "notes": ["Our DFT code projects the states on free atoms' orbitals, made orthogonal by Löwdin's method, and our own script averages over energy, so counts and shares are approximate.", "A shell's centre is the mean energy of the middle 80% of its filled states, over all its element's atoms, and its marks are the means around their 10% and 90% points. Its count includes its share of the bonds, so a formally empty shell has one too.", "Energies are from the valence-band top, and states are counted down to −12 eV, or −17 for Pa 6d and Se 4p. A shell may have gaps between its marks, so its centre is a mean and needn't be a level. Weight in a distant band can pull a mark far out, and the centre too.", "In reality the 5f states of Pa are much changed by spin–orbit coupling and by correlation, which are left out, so their figures are only a rough guide.", "The shares of the highest filled and the lowest empty state are means over any states that are degenerate with them. Those within 0.3 eV can differ, since a flatter band nearby can outweigh that state.", "The rest of the states lies in shells that aren't named, such as most elements' outer s, or in no orbital, as between the atoms. Most metals' empty p shells aren't projected on, so their neighbours' counts and shares take in part of that weight.", "The d shell of Pa is wide enough to take in part of the neighbours' states, so its weight in the filled states can be too high.", "These states are calculated without spin–orbit coupling, which would split Se 4p.", "The remaining notes are on the crystal's structure and ground state.", "Few compounds of Pa have been made, so a missing competing phase is likelier than usual.", "A partly filled 5f shell has several states in r²SCAN, and a calculation can end in one that is up to 0.1 eV per atom above the lowest, with another gap and another ranking of the magnetic orders.", "r²SCAN puts the filled 5f levels of protactinium too high and the empty ones too low, so the real gap may be much wider than r²SCAN's.", "The ground state's two gaps alone don't show whether spin–orbit coupling has inverted the bands.", "With spin–orbit coupling a gap in r²SCAN is usually too narrow, unless the bands are inverted, so it needn't be nearer the real one than the gap without.", "r²SCAN can choose the wrong magnetic order, or give one to a crystal that really has none."], "caution": "The crystal's structure or ground state is in some doubt; see the notes after the results.", "structure": {"cell": {"a": 3.906, "b": 12.758, "c": 9.297}, "sites": [["Mn", "4a", 0, 0, 0], ["Pa", "4c", 0, 0.2496, 0.25], ["Se", "4c", 0, 0.9156, 0.25], ["Se", "8f", 0, 0.3558, 0.5594]], "relaxed_in": "r²SCAN", "starting_structure": "a calculated one, made by putting other elements into a structure from the Materials Project or the Crystallography Open Database and relaxing it with the learned potential PET-OMat"}, "values": {"filled_shells": {"Mn 3d": {"electrons_per_atom": 5.3, "centre_eV": -3.81, "lower_mark_eV": -5.0, "upper_mark_eV": -1.9}, "Pa 6d": {"electrons_per_atom": 2.5, "centre_eV": null, "lower_mark_eV": null, "upper_mark_eV": -1.9}, "Pa 5f": {"electrons_per_atom": 1.8, "centre_eV": -1.42, "lower_mark_eV": -3.8, "upper_mark_eV": -0.2}, "Se 4p": {"electrons_per_atom": 4.6, "centre_eV": -3.64, "lower_mark_eV": -5.5, "upper_mark_eV": -1.8}}, "shares_within_0.3_eV_of_the_valence_band_top_percent": {"Pa 5f": 73, "Pa 6d": 13, "Se 4p": 6, "Mn 3d": 6, "the rest": 2}, "shares_within_0.3_eV_of_the_conduction_band_bottom_percent": {"Pa 5f": 82, "Mn 3d": 6, "Se 4p": 5, "Pa 6d": 5, "the rest": 3}, "shares_of_the_highest_filled_state_percent": {"Pa 5f": 77, "Pa 6d": 13, "Se 4p": 5, "Mn 3d": 3, "the rest": 2}, "shares_of_the_lowest_empty_state_percent": {"Pa 5f": 89, "Pa 6d": 4, "Se 4p": 3, "Mn 3d": 1, "the rest": 3}}, "ground_state": {"method": "r²SCAN", "program": "our DFT code", "energy_above_hull_meV_per_atom": 0, "magnetic_order": "antiferromagnetic"}, "notes_on_the_results": {"notes": ["Part of Pa 6d lies far down, among the s bands, which pull its lower mark down to −13.6 eV, and can pull its centre too, which comes out at −5.11 eV, so neither is given as a value.", "The remaining notes are on the crystal's structure and ground state.", "The ground state's moments on protactinium are the spins alone, without the orbital moments that spin–orbit coupling brings. The real moments on protactinium, and their order, may be quite different, or they may vanish.", "In its magnetic order, a distortion shifts atoms by up to 0.01 Å, which is averaged out in the structure that is given."]}, "run_times": {"this_property": ["Our DFT code, r²SCAN single point with density of states (10 atoms, 256 k-points, 1,350-point k-mesh for the density of states, spin-polarised): 5.7 min on 16 vCPUs (Intel Xeon)."]}}